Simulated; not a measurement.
{"formula": "K2AgNbS4", "space_group": "Fddd", "property": "large polarons", "method": {"name": "r²SCAN+rVV10, by Fröhlich's model and Feynman's solution of it, from the band masses, the Born charges and the vibrations at Γ, with the response to a field in r²SCAN", "program": "dft", "known_error": "In our tests on six simple semiconductors and halides, the electrons' coupling lay within 20% of the value that follows from measurements in five (listed by Devreese, arXiv:cond-mat/0004497) and was half of it in CuCl (whose measured phonon we took from memory), and holes, edges of d or f bands and compounds of Pb, Bi or Po weren't tested."}, "notes": ["Masses are in electron masses, at the polar phonons' energy from each band edge, and α is the Fröhlich coupling. The model leaves out short-range forces, which can trap a carrier whatever its α.", "Here k is in the reciprocal vectors of the cell that is given.", "The remaining notes are on the crystal's structure and ground state.", "r²SCAN+rVV10 puts Cu's and Ag's filled d levels too high, so such a compound's gap is typically 0.6 to 1.1 eV too narrow, and can close."], "caution": "Some of these results are doubtful; see the notes after them.", "values": {"electron_frohlich_coupling": null, "electron_polaron_binding_meV": null, "electron_polaron_mass_m_e": null, "hole_frohlich_coupling": null, "hole_polaron_binding_meV": null, "hole_polaron_mass_m_e": null, "mean_longitudinal_polar_phonon_meV": null}, "structure": {"origin_choice": 2, "cell": {"a": 5.889, "b": 13.079, "c": 22.374}, "sites": [["K", "16g", 0.125, 0.125, 0.4434], ["Ag", "8a", 0.125, 0.125, 0.125], ["Nb", "8b", 0.125, 0.125, 0.625], ["S", "32h", 0.0904, 0.2701, 0.9343]], "relaxed_in": "r²SCAN+rVV10", "starting_structure": "a measured one from the Crystallography Open Database"}, "ground_state": {"method": "r²SCAN+rVV10", "program": "dft", "energy_above_hull_meV_per_atom": 0, "magnetic_order": "none"}, "notes_on_the_results": {"notes": ["A vibration at Γ is imaginary, at 22i cm⁻¹, so the crystal would distort. That vibration's kinetic energy is 50% K and 42% S.", "ε∞ is 4.23. What follows is for the undistorted crystal, and leaves out any vibration that stays imaginary with the long wave's own field. By the others, 1/ε∞ − 1/ε₀, as a mean over directions, is 0.101. The longitudinal polar modes that screen most lie between 10 and 55 meV. One mean stands for them only roughly. Of all this, only ε∞ counts as a value.", "Electrons, at a point near k = (0.49, 0, 0): the conductivity mass is 1.7, and α uses ⟨√m⟩² = 1.7. Summed over the polar modes, α is 3.58, and with a mean phonon of 20 meV the length √(ħ/2mω) is 10.5 Å. The polaron is bound by 76.2 meV, and its mass is 3.7. None of these numbers for the electrons counts as a value, since the crystal would distort, and since in r²SCAN+rVV10 another valley at Γ, or a flat stretch of the band, lies within 0.05 eV of their edge, and the model leaves that out.", "Holes, at a point near k = (0.49, 0, 0): the conductivity mass is 1.4, and α uses ⟨√m⟩² = 1.5. Summed over the polar modes, α is 3.34, and with a mean phonon of 20 meV the length √(ħ/2mω) is 11.2 Å. The polaron is bound by 71.2 meV, and its mass is 3.1. By direction and band, the masses run from about 0.82 to 2.8 or more, so one mass stands for them only roughly. None of these numbers for the holes counts as a value, since the crystal would distort."]}, "run_times": {"this_property": ["r²SCAN+rVV10 finite-difference Γ-point phonons with their ground state (16 atoms, 48 k-points): 1.9 min on 16 vCPUs (Intel Xeon).", "r²SCAN DFPT permittivity and Born charges with their ground state (16 atoms, 48 k-points, further k-points of its own for the field's response): 16 s on 16 vCPUs (AMD EPYC).", "r²SCAN+rVV10 single point with band energies (16 atoms, 20 k-points, bands at 98 k-points): 16 s on 16 vCPUs (AMD EPYC).", "r²SCAN+rVV10 single point with band energies, 2 runs (16 atoms, 20 k-points, bands at 11 k-points): 12 to 14 s each on 4 vCPUs (AMD EPYC).", "Together these used 41 vCPU-minutes."]}}